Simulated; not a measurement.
{"material": "amorphous SiO₂/largely crystalline HfO₂ with an oxide layer of 75% Sc and 25% Be", "family": "dipole layers between amorphous silica and largely crystalline hafnia", "design": {"dopant": "Be", "codopant": "Sc", "share": 75}, "added_cations_1e14_per_cm2": {"Be": 1.81, "Sc": 5.44}, "method": "Learned potentials made this structure. NEP89 quenched the two films, and PET-MAD relaxed them, and then, with every mass set to 25 u, melted the middle of the stack at 5000 K, held it at 3200 K for 4.5 ps, cooled it to 1400 K in 9 ps and then to 100 K, and relaxed it. r²SCAN at 500 eV (PAW, Γ point, dipole correction) then relaxed it for up to 12 steps, towards 0.12 eV/Å. Atoms tagged 0 stayed where the potentials put them, and those tagged 2 moved as one body. The undoped stacks' and crystalline oxides' values were calculated beforehand in the DFT code, with the same PAW files. A threshold shift is the vacuum step of a blank, which is the same stack with a layer of HfO₂, less this stack's.", "check_against_measurements": "This method missed its check: for six elements, differences between mean shifts were 0.32 V off, where 0.25 was allowed and predicting no change gives 0.44. That supports a large change's direction, and not its size. The other quantities are unchecked. No measured shift was compared for Be. Measured with Sc alone, in other stacks: −0.05 V for a whole film of its oxide, with fixed charge taken out (Adachi et al., ECS Transactions 11(4), 157, 2007).", "limits": "There is no silicon channel, gate metal or fixed charge, and the layer was put at the interface by hand. The potentials have no explicit long-range electrostatics. PET-MAD's energies favour large dipoles more than r²SCAN's do, so it probably exaggerates differences between layers. The slab's free faces can set its gap. The melt's height is fixed by an assumed volume for each oxide, which the added thickness mostly repeats.", "note": "This is one small glass. Its step scatters from glass to glass by 0.6 to 1.2 V, depending on the layer, so only the mean of many is a prediction. A state's shares are as the DFT code divides it among the atoms, and another division would give other shares.", "zero_of_the_shifts": "The blank only adds HfO₂ to HfO₂, which should shift nothing, yet its vacuum step lies 0.26 ± 0.05 V from that of the stack with no layer, for an unknown cause. So the zero of these shifts is unsure by about that much, and those from the blank were mostly more negative than the measured ones. This layer's mean shift is negative from the blank and positive from the stack with no layer, so the calculation doesn't show which way it moves a threshold.", "threshold_shift_of_all_cells_V": {"mean": -0.103, "standard_error": 0.061, "cells": 128, "mean_from_the_stack_with_no_layer": 0.162}, "r2SCAN": {"vacuum_step_hafnia_less_silica_eV": -1.583, "slab_gap_eV": 4.38, "highest_filled_state_shares": {"Si": 0.03, "O": 0.95, "Hf": 0.01, "Sc": 0.01, "Be": 0.0}, "lowest_empty_state_shares": {"Si": 0.0, "O": 0.35, "Hf": 0.45, "Sc": 0.2, "Be": 0.0}, "threshold_shift_V": 0.057, "largest_force_left_eV_per_angstrom": 0.044, "dopants": {"Be": {"effective_coordination_number": 3.39, "oxygen_bond_angstrom": 1.591, "share_of_its_oxygens_on_Si": 0.43, "share_of_its_oxygens_on_Hf": 0.71}, "Sc": {"effective_coordination_number": 4.65, "oxygen_bond_angstrom": 2.058, "share_of_its_oxygens_on_Si": 0.29, "share_of_its_oxygens_on_Hf": 0.79}}, "Si_O_Si_bridges": 42, "oxygens_on_one_Si": 12, "O_O_bonds": 0}, "structure_from_the_learned_potentials": {"cell_angstrom": [10.5, 10.5, 29.0], "elements": "Si Si O O Si O Si O Si Si O O O O O O Si O O Si O O Si O O O O O Si O O O O Si O O Si Si O O Si O Si Si O O Si Si O O O O O O Si O O O O O O O Si O O Si O Si Si O O Si O O O Hf Hf O Hf Hf O Hf Hf O O O O O O Hf O O O O O O O O O Hf Hf O O O Hf Hf O O O Hf O O O O Hf O Hf O O Hf Hf O Hf Hf Hf Hf O O O O O Hf O Hf O O O O O Hf O O O Hf Sc O O O Sc O Be O O O Sc O Sc Sc O Sc O Be O", "tags": "1010111100011110001000011011000000011001111000111010100111000110000100011122122211121221221112212221211211121222212111221211212111222211212111221111111111111111111", "positions_angstrom": [[5.139, 2.79, 14.659], [3.743, 7.962, 6.44], [10.07, 6.165, 15.669], [6.683, 7.696, 8.335], [10.003, 5.005, 11.054], [1.362, 7.964, 9.701], [5.689, 8.389, 11.396], [2.698, 5.605, 9.516], [7.82, 4.75, 7.493], [2.595, 2.684, 7.77], [5.491, 1.182, 6.606], [10.408, 10.24, 13.369], [1.91, 9.609, 11.913], [4.459, 1.367, 14.971], [5.974, 9.777, 10.565], [7.615, 5.301, 9.012], [2.109, 6.927, 8.75], [10.08, 1.79, 8.606], [6.342, 7.032, 10.708], [6.416, 6.373, 9.22], [4.412, 10.348, 8.568], [3.906, 3.559, 8.089], [4.159, 0.345, 7.032], [8.582, 8.266, 13.843], [4.127, 8.125, 11.489], [9.396, 4.462, 7.33], [2.199, 5.33, 16.506], [4.437, 1.45, 10.923], [6.806, 7.455, 6.723], [1.114, 6.364, 7.618], [6.284, 1.548, 9.103], [2.072, 2.208, 9.206], [2.573, 7.153, 5.588], [4.028, 4.717, 9.21], [5.128, 5.672, 8.557], [6.712, 2.745, 15.304], [10.238, 7.962, 9.806], [6.64, 1.864, 7.537], [7.368, 5.939, 6.468], [2.809, 3.332, 12.152], [0.456, 10.183, 11.743], [10.475, 3.695, 10.227], [10.124, 8.747, 14.071], [9.496, 8.738, 6.795], [3.752, 9.564, 6.14], [1.523, 3.654, 7.096], [4.327, 2.908, 11.668], [0.538, 2.215, 9.825], [4.657, 4.068, 10.562], [0.493, 5.216, 5.4], [0.698, 5.089, 12.232], [6.892, 3.44, 7.26], [0.561, 7.601, 13.44], [9.544, 8.254, 8.356], [1.056, 6.641, 6.026], [9.943, 6.42, 10.24], [9.956, 9.154, 10.896], [0.372, 1.182, 11.083], [3.296, 7.754, 8.004], [2.926, 1.389, 6.879], [8.011, 1.134, 7.14], [5.302, 2.936, 12.991], [2.157, 4.644, 12.88], [10.473, 7.84, 5.843], [5.292, 7.533, 6.108], [9.605, 1.288, 7.112], [10.063, 10.273, 6.73], [5.244, 0.516, 9.83], [0.107, 3.94, 6.392], [7.954, 8.522, 6.253], [10.096, 2.412, 6.004], [7.272, 9.319, 13.973], [0.969, 4.013, 18.199], [8.401, 9.145, 19.439], [1.941, 3.957, 21.783], [8.661, 0.456, 23.165], [0.361, 4.28, 16.051], [4.66, 7.462, 21.589], [3.414, 0.458, 23.174], [6.075, 2.208, 22.064], [8.647, 5.736, 19.497], [1.697, 9.288, 18.227], [1.779, 2.047, 18.276], [9.912, 3.96, 21.579], [0.604, 2.196, 19.94], [9.911, 0.459, 21.582], [4.71, 2.212, 23.541], [5.583, 9.209, 19.915], [4.66, 0.462, 21.587], [0.828, 5.708, 22.064], [0.507, 7.563, 17.844], [1.202, 2.316, 16.343], [6.714, 9.223, 15.538], [9.909, 7.459, 21.58], [1.94, 7.46, 21.784], [5.158, 10.221, 17.56], [9.958, 2.211, 23.539], [7.518, 9.209, 23.588], [7.518, 5.704, 23.594], [7.018, 9.138, 17.554], [6.075, 9.208, 22.066], [4.382, 4.048, 15.281], [7.755, 0.53, 17.946], [2.268, 2.208, 23.6], [9.663, 7.529, 19.435], [9.333, 0.465, 19.481], [3.683, 2.559, 18.568], [2.269, 9.209, 23.599], [0.483, 9.195, 19.934], [3.413, 7.458, 23.176], [7.19, 0.458, 21.773], [4.66, 3.966, 21.589], [1.94, 0.458, 21.786], [3.65, 5.457, 19.234], [0.828, 2.208, 22.068], [5.822, 2.104, 19.967], [7.769, 2.493, 17.277], [6.037, 5.695, 19.927], [9.96, 9.204, 23.539], [8.664, 7.455, 23.166], [9.872, 4.054, 19.439], [7.517, 2.206, 23.588], [4.694, 0.509, 19.37], [4.749, 7.287, 19.47], [0.827, 9.208, 22.068], [2.734, 8.011, 12.865], [7.19, 3.958, 21.774], [6.37, 3.936, 17.907], [3.012, 5.984, 12.918], [0.19, 0.412, 17.97], [7.187, 7.456, 21.781], [3.413, 3.958, 23.175], [9.959, 5.706, 23.536], [8.663, 3.956, 23.164], [0.622, 5.839, 19.954], [9.024, 4.125, 17.365], [4.71, 5.709, 23.551], [3.536, 8.767, 14.428], [2.267, 5.709, 23.595], [4.971, 3.908, 19.383], [7.676, 0.348, 13.658], [8.633, 2.408, 19.255], [4.712, 9.211, 23.545], [6.073, 5.706, 22.072], [9.669, 5.745, 13.667], [3.051, 7.886, 18.59], [5.979, 7.36, 17.895], [2.223, 10.246, 16.529], [7.341, 5.783, 18.037], [8.515, 7.526, 17.437], [9.929, 7.493, 16.546], [9.068, 1.618, 15.873], [9.588, 3.863, 14.453], [8.74, 5.006, 12.039], [0.334, 0.553, 15.905], [10.254, 8.986, 15.686], [1.968, 5.969, 18.347], [4.138, 10.121, 15.69], [1.802, 4.223, 14.414], [8.28, 2.185, 14.168], [6.278, 8.641, 12.894], [3.007, 4.617, 15.413], [2.721, 0.273, 19.183]]}, "structure_after_r2SCAN": {"cell_angstrom": [10.5, 10.5, 29.0], "elements": "Si Si O O Si O Si O Si Si O O O O O O Si O O Si O O Si O O O O O Si O O O O Si O O Si Si O O Si O Si Si O O Si Si O O O O O O Si O O O O O O O Si O O Si O Si Si O O Si O O O Hf Hf O Hf Hf O Hf Hf O O O O O O Hf O O O O O O O O O Hf Hf O O O Hf Hf O O O Hf O O O O Hf O Hf O O Hf Hf O Hf Hf Hf Hf O O O O O Hf O Hf O O O O O Hf O O O Hf Sc O O O Sc O Be O O O Sc O Sc Sc O Sc O Be O", "tags": "1010111100011110001000011011000000011001111000111010100111000110000100011122122211121221221112212221211211121222212111221211212111222211212111221111111111111111111", "positions_angstrom": [[4.908, 2.67, 14.529], [3.743, 7.962, 6.44], [9.814, 6.006, 15.412], [6.683, 7.696, 8.335], [9.877, 4.981, 10.89], [1.351, 7.927, 9.739], [5.564, 8.343, 11.316], [2.693, 5.598, 9.505], [7.82, 4.75, 7.493], [2.595, 2.684, 7.77], [5.491, 1.182, 6.606], [10.306, 10.185, 13.315], [1.868, 9.65, 11.901], [4.216, 1.241, 14.739], [5.933, 9.75, 10.556], [7.615, 5.301, 9.012], [2.109, 6.927, 8.75], [10.08, 1.79, 8.606], [6.315, 7.009, 10.705], [6.416, 6.373, 9.22], [4.412, 10.348, 8.568], [3.906, 3.559, 8.089], [4.159, 0.345, 7.032], [8.448, 8.186, 13.554], [4.002, 8.04, 11.289], [9.396, 4.462, 7.33], [1.9, 5.2, 16.227], [4.371, 1.417, 10.856], [6.806, 7.455, 6.723], [1.114, 6.364, 7.618], [6.284, 1.548, 9.103], [2.072, 2.208, 9.206], [2.573, 7.153, 5.588], [4.028, 4.717, 9.21], [5.128, 5.672, 8.557], [6.468, 2.584, 15.149], [10.221, 7.977, 9.797], [6.64, 1.864, 7.537], [7.368, 5.939, 6.468], [2.662, 3.267, 11.945], [0.417, 10.218, 11.705], [10.458, 3.726, 10.067], [9.982, 8.626, 13.877], [9.496, 8.738, 6.795], [3.752, 9.564, 6.14], [1.523, 3.654, 7.096], [4.215, 2.871, 11.57], [0.539, 2.231, 9.804], [4.648, 4.057, 10.548], [0.493, 5.216, 5.4], [0.521, 5.037, 12.105], [6.892, 3.44, 7.26], [0.437, 7.526, 13.218], [9.544, 8.254, 8.356], [1.056, 6.641, 6.026], [9.858, 6.456, 10.206], [9.932, 9.202, 10.841], [0.338, 1.232, 11.087], [3.296, 7.754, 8.004], [2.926, 1.389, 6.879], [8.011, 1.134, 7.14], [5.162, 2.9, 12.9], [1.978, 4.549, 12.702], [10.473, 7.84, 5.843], [5.292, 7.533, 6.108], [9.605, 1.288, 7.112], [10.063, 10.273, 6.73], [5.24, 0.504, 9.814], [0.107, 3.94, 6.392], [7.954, 8.522, 6.253], [10.096, 2.412, 6.004], [7.143, 9.228, 13.806], [0.725, 3.81, 17.909], [8.141, 8.95, 19.166], [1.66, 3.753, 21.467], [8.38, 0.252, 22.849], [0.103, 4.094, 15.782], [4.378, 7.257, 21.273], [3.133, 0.254, 22.858], [5.794, 2.003, 21.748], [8.381, 5.537, 19.231], [1.408, 9.093, 17.888], [1.519, 1.828, 17.965], [9.63, 3.756, 21.262], [0.349, 1.982, 19.633], [9.629, 0.255, 21.266], [4.429, 2.007, 23.225], [5.338, 9.011, 19.588], [4.379, 0.258, 21.27], [0.546, 5.504, 21.748], [0.249, 7.351, 17.566], [0.956, 2.149, 16.039], [6.679, 9.108, 15.37], [9.628, 7.255, 21.263], [1.659, 7.256, 21.468], [4.909, 10.048, 17.278], [9.677, 2.006, 23.222], [7.237, 9.005, 23.272], [7.236, 5.5, 23.277], [6.779, 8.952, 17.375], [5.794, 9.004, 21.75], [4.137, 3.906, 15.172], [7.517, 0.353, 17.694], [1.986, 2.004, 23.284], [9.396, 7.325, 19.141], [9.094, 0.275, 19.178], [3.423, 2.332, 18.282], [1.987, 9.004, 23.283], [0.218, 9.007, 19.615], [3.131, 7.254, 22.86], [6.908, 0.254, 21.457], [4.379, 3.761, 21.273], [1.659, 0.254, 21.47], [3.396, 5.266, 18.92], [0.546, 2.003, 21.752], [5.557, 1.906, 19.655], [7.525, 2.309, 17.041], [5.767, 5.499, 19.623], [9.678, 9.0, 23.223], [8.382, 7.25, 22.849], [9.618, 3.865, 19.134], [7.235, 2.001, 23.271], [4.398, 0.327, 19.071], [4.479, 7.092, 19.145], [0.545, 9.003, 21.751], [2.602, 7.896, 12.675], [6.909, 3.754, 21.458], [6.122, 3.749, 17.639], [2.858, 5.867, 12.788], [-0.072, 0.234, 17.65], [6.905, 7.252, 21.465], [3.131, 3.754, 22.859], [9.678, 5.501, 23.22], [8.382, 3.751, 22.847], [0.358, 5.638, 19.655], [8.768, 3.962, 17.101], [4.428, 5.505, 23.234], [3.387, 8.547, 14.267], [1.986, 5.504, 23.279], [4.705, 3.709, 19.072], [7.524, 0.246, 13.421], [8.391, 2.224, 18.995], [4.43, 9.006, 23.229], [5.792, 5.502, 21.756], [9.413, 5.655, 13.449], [2.786, 7.71, 18.274], [5.719, 7.158, 17.593], [1.972, 10.137, 16.244], [7.082, 5.587, 17.758], [8.272, 7.323, 17.195], [9.676, 7.312, 16.302], [8.83, 1.519, 15.615], [9.322, 3.747, 14.184], [8.567, 4.894, 11.796], [0.071, 0.428, 15.566], [10.042, 8.801, 15.497], [1.708, 5.798, 18.068], [3.872, 9.995, 15.466], [1.589, 4.027, 14.186], [8.009, 2.106, 13.928], [6.04, 8.553, 12.852], [2.754, 4.468, 15.201], [2.439, 0.054, 18.876]]}, "run_times": ["melt and quench of 2 cells with the learned potential PET-MAD, 64 runs (163 atoms): 2,626 to 5,977 s each on 4 vCPUs (AMD EPYC, Intel Xeon).", "r²SCAN relaxation, 128 runs (163 atoms): 97 to 1,027 s each on 16 vCPUs (AMD EPYC, Intel Xeon).", "HSE06 single point, 4 runs (163 atoms): 608 to 987 s each on 16 vCPUs (AMD EPYC, Intel Xeon)."]}